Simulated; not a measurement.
{"formula": "Tl3Bi2NpSe6", "space_group": "C2/m", "property": "electric field gradients and quadrupole couplings", "method": {"name": "r²SCAN+rVV10", "program": "dft", "known_error": "In our tests on 74 crystals, none a known magnet or with a U, 83 quadrupole couplings lay typically 10% from the measured ones, but small ones can be far off, and in four salts with nearly degenerate d orbitals Fe's Mössbauer splittings were mostly 1.6 to 3 times too large."}, "notes": ["The gradients are for atoms at rest. Vzz is the tensor's principal value of largest size. A coupling is the size of eQVzz/h, for the isotope's tabulated quadrupole moment Q (Stone, IAEA, INDC(NDS)-0833, 2021, and for Bi arXiv:2503.19488). A site's number counts its element's sites in the structure's order. The gradients are calculated with harder PAW data than usual, which can change the gradients at elements other than Bi by about a tenth.", "Spin–orbit coupling is left out, which can move the gradients at and beside Tl, Bi and Np. In our tests it moved some heavy elements' by next to nothing, and Bi's in Bi₂Se₃ by over half.", "The gradients are those of the magnetic state, whose order, uneven filling of the orbitals or slight distortion can give a site a gradient or an asymmetry that the structure's symmetry forbids. Where it makes a site's atoms differ, the largest is given. An NQR line leaves out the hyperfine field of that order, which would split it.", "The remaining notes are on the crystal's structure and ground state.", "A partly filled 5f shell has several states in r²SCAN, and a calculation can end in one that is up to 0.1 eV per atom above the lowest, with another gap and another ranking of the magnetic orders.", "The ground state's moments on neptunium are the spins alone, without the orbital moments that spin–orbit coupling brings. The real moments on neptunium, and their order, may be quite different, or they may vanish.", "r²SCAN puts the filled 5f levels of neptunium too high and the empty ones too low, so the real gap may be much wider than r²SCAN's.", "The ground state's band edges weren't searched for again with spin–orbit coupling, so its gap with that may be too wide. The ground state's two gaps alone don't show whether spin–orbit coupling has inverted the bands.", "With spin–orbit coupling a gap in r²SCAN+rVV10 is usually too narrow, unless the bands are inverted, so it needn't be nearer the real one than the gap without.", "r²SCAN+rVV10 can choose the wrong magnetic order, or give one to a crystal that really has none."], "caution": "The crystal's structure or ground state is in some doubt; see the notes after the results.", "structure": {"cell": {"a": 7.354, "b": 12.735, "c": 8.007, "beta": 107.86}, "sites": [["Tl", "2a", 0, 0, 0], ["Tl", "4g", 0, 0.334, 0], ["Bi", "4h", 0, 0.1664, 0.5], ["Np", "2d", 0, 0.5, 0.5], ["Se", "4i", 0.2394, 0, 0.7149], ["Se", "8j", 0.2385, 0.3338, 0.7167]], "relaxed_in": "r²SCAN+rVV10", "starting_structure": "a calculated one from the Alexandria database"}, "values": {"sites": {"Tl1": {"Vzz_1e21_V_per_m2": -5.05, "asymmetry": 0.26}, "Tl2": {"Vzz_1e21_V_per_m2": -5.07, "asymmetry": 0.04}, "Bi": {"Vzz_1e21_V_per_m2": -5.29, "asymmetry": 0.19, "Vzz_axis": "at 55° to its shortest bond (to Se)", "isotope": "209Bi", "quadrupole_coupling_size_MHz": 53.9, "highest_NQR_line_MHz": 8.96}, "Np": {"Vzz_1e21_V_per_m2": null}, "Se1": {"Vzz_1e21_V_per_m2": -15.2, "asymmetry": 0.01}, "Se2": {"Vzz_1e21_V_per_m2": -14.8, "asymmetry": 0.05}}}, "ground_state": {"method": "r²SCAN+rVV10", "program": "dft", "energy_above_hull_meV_per_atom": 3, "magnetic_order": "antiferromagnetic", "kind_of_order_is_decided_in_this_method": false}, "notes_on_the_results": {"notes": ["In 10²¹ V/m², Vzz comes out as +2.32 (asymmetry 0.61) at Np. That isn't given as a value, since the f shell may be partly filled, and this calculation can't be relied on for which of its orbitals are filled.", "By Löwdin's projections, Bi's p orbital along the axis of Vzz holds 0.77 electrons, and the two across it 0.75 each on average. These counts move charge from anions to cations, so they compare only between sites with like neighbours, and to about 0.03 electron. In our tests an imbalance of under 0.2 electron followed the gradient poorly.", "The remaining notes are on the crystal's structure and ground state.", "The magnetic order is undecided, since the orders that were compared may have ended in different structures or states."]}, "run_times": {"this_property": ["r²SCAN+rVV10 single point with electric field gradients (24 atoms, 72 k-points, spin-polarised, 800 eV cutoff): 16 min on 32 vCPUs (Intel Xeon).", "r²SCAN+rVV10 single point (24 atoms, 72 k-points, spin-polarised): 9.5 min on 16 vCPUs (Intel Xeon).", "Together these used 11 vCPU-hours."]}}